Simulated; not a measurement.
{"formula": "Sc5ZrGa6", "space_group": "Cmmm", "property": "relaxed structure and formation energy", "method": {"name": "r²SCAN", "program": "dft", "known_error": "On alloys and other crystals with few anions or none in our tests, it missed measured formation enthalpies by 0.05 eV per atom and volumes by 1.5% on average. Its competing phases and elements may have used any of our builds. Put on one zero, their energies agreed within 0.13 meV per atom in nine of ten, but about one magnetic run in fifty ended in another state."}, "notes": ["A learned potential took the relaxation's first steps, and DFT finished it. No distortion of lower symmetry was looked for, except any that an order of spins or orbitals brings, so the crystal may be unstable against one.", "The hull is built from a list of measured and predicted phases of these elements, in the same method. Most of those were relaxed by a learned potential and then loosely by DFT, which in a few left the potential's cell as it was.", "In our tests the cohesive energies of 22 transition metals missed by 0.4 eV per atom on average, and a compound carries its elements' errors in proportion.", "The states at the Fermi level are averaged over about 0.1 eV.", "A label such as Sc1 counts that element's sites, in the structure's order.", "The formation energy is relative to hcp Sc (ferromagnetic in r²SCAN, unlike the real metal; the moments lower that metal by about 40 meV per Sc atom), ω-Zr (lower in r²SCAN than its usual form) and α-Ga.", "Our list of phases has no other structure of this formula, so none was compared."], "values": {"formation_energy_eV_per_atom": -0.598, "energy_above_hull_meV_per_atom": 92, "cohesive_energy_eV_per_atom": 4.17, "band_gap_eV": 0.0, "states_at_fermi_level_per_eV_per_atom": 0.52, "unenhanced_sommerfeld_coefficient_mJ_per_K2_per_mol_of_atoms": 1.22, "density_g_per_cm3": 5.44, "volume_Å3_per_atom": 18.69, "magnetic_order": "none", "dimensions_of_bonding": 3, "is_polar": false, "nearest_neighbours_Å": {"Sc–Ga": 2.87, "Zr–Ga": 2.9}, "neighbours": {"Sc1": "8 Ga (4 at 2.88 and 4 at 2.90 Å), 2 Zr at 3.35 Å and 4 Sc at 3.35 Å", "Sc2": "8 Ga (2 at 2.87, 2 at 2.89 and 4 at 2.90 Å) and 6 Sc (2 at 3.32 and 4 at 3.35 Å)", "Sc3": "8 Ga (2 at 2.89, 4 at 2.90 and 2 at 2.91 Å), 2 Zr at 3.32 Å and 4 Sc (2 at 3.35 and 2 at 3.38 Å)", "Zr": "8 Ga (4 at 2.90 and 4 at 2.91 Å) and 6 Sc (4 at 3.32 and 2 at 3.35 Å)", "Ga1": "6 Sc (2 at 2.88 and 4 at 2.89 Å), 2 Zr at 2.91 Å and 6 Ga (1 at 3.29, 4 at 3.35 and 1 at 3.40 Å)", "Ga2": "7 Sc (1 at 2.87, 5 at 2.90 and 1 at 2.91 Å), 1 Zr at 2.90 Å and 6 Ga (2 at 3.32 and 4 at 3.35 Å)"}, "lowest_mixture_of_other_formulas": [{"formula": "ScGa", "space_group": "Cmcm", "share_of_atoms": 0.833, "formation_energy_eV_per_atom": -0.683, "structure_is_from": "the Materials Project"}, {"formula": "ZrGa", "space_group": "I4_1/amd", "share_of_atoms": 0.167, "formation_energy_eV_per_atom": -0.724, "structure_is_from": "the Materials Project"}], "energy_above_that_mixture_meV_per_atom": 92}, "structure": {"cell": {"a": 4.73, "b": 14.162, "c": 6.694}, "sites": [["Sc", "2a", 0, 0, 0], ["Sc", "4i", 0, 0.3321, 0], ["Sc", "4j", 0, 0.3354, 0.5], ["Zr", "2d", 0, 0, 0.5], ["Ga", "4l", 0, 0.5, 0.2457], ["Ga", "8n", 0, 0.1676, 0.2501]], "relaxed_in": "r²SCAN", "before_relaxation": {"source": "a calculated one from the Alexandria database", "space_group": "Cmmm", "cell": {"a": 4.769, "b": 14.267, "c": 6.682}, "sites": [["Sc", "2a", 0, 0, 0], ["Sc", "4i", 0, 0.3323, 0], ["Sc", "4j", 0, 0.3351, 0.5], ["Zr", "2d", 0, 0, 0.5], ["Ga", "4l", 0, 0.5, 0.246], ["Ga", "8n", 0, 0.1675, 0.2499]]}}, "notes_on_the_results": {"notes": ["No lower state came from starting with parallel spins."]}, "run_times": {"relaxation_and_ground_state": ["The learned potential PET-MAD, first guess at the structure, which DFT may not use (12 atoms): 20 s on 4 vCPUs (AMD EPYC).", "r²SCAN single point, 5 runs (12 atoms): from 12 s (144 k-points, light settings) to 36 s (48 k-points, spin-polarised) on 4 vCPUs (AMD EPYC), summing to 2.2 min.", "r²SCAN relaxation (12 atoms, 162 k-points, 4 steps): 6 s on 16 vCPUs (AMD EPYC).", "r²SCAN single point with band energies (12 atoms, 192 k-points, bands at 190 k-points): 12 s on 16 vCPUs (AMD EPYC).", "Together these used 15 vCPU-minutes."]}}